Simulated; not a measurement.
{"formula": "LaRuSn2", "space_group": "Cmcm", "property": "Mössbauer parameters", "of": {"nucleus": "99Ru"}, "method": {"name": "r²SCAN", "program": "dft", "known_error": "In our tests its isomer shifts missed 11 measured ones by 0.06 mm/s on average, of a range of 1.9."}, "notes": ["The parameters are for atoms at rest. Velocities are for the γ ray of 89.4 keV. The coupling is eQVzz, for the excited level's tabulated quadrupole moment Q of +231 mb (Stone, IAEA, INDC(NDS)-0833, 2021).", "The isomer shift is against Ru metal, from the density at the nucleus by a straight line that is fitted to the measured shifts of 11 sites. Four of those are complex ions, which we calculated in salts of our own choice. We haven't compared this nucleus's calculated couplings with measured ones.", "Spin–orbit coupling is left out, which can move the gradients at and beside Sn. In our tests it moved some heavy elements' by next to nothing, and Bi's in Bi₂Se₃ by over half.", "Where the asymmetry is near 1, the signs and Vzz's axis say little."], "caution": "The crystal's structure or ground state is in some doubt; see the notes after the results.", "structure": {"cell": {"a": 4.552, "b": 19.085, "c": 4.612}, "sites": [["La", "4c", 0, 0.1135, 0.25], ["Ru", "4c", 0, 0.3221, 0.25], ["Sn", "4c", 0, 0.4558, 0.25], ["Sn", "4c", 0, 0.7494, 0.25]], "relaxed_in": "r²SCAN", "starting_structure": "a calculated one from the Alexandria database"}, "values": {"sites": {"Ru": {"isomer_shift_mm_per_s": -0.43, "quadrupole_coupling_mm_per_s": -0.07, "Vzz_1e21_V_per_m2": -0.95, "asymmetry": 0.81, "Vzz_axis": "along b (towards a neighbouring Sn)"}}}, "ground_state": {"method": "r²SCAN", "program": "dft", "energy_above_hull_meV_per_atom": 53, "magnetic_order": "none"}, "notes_on_the_results": {"notes": ["By Löwdin's projections, Ru's d orbitals hold 7.65 electrons, and dxy + dx²−y² − (dxz + dyz)/2 − dz² is +0.01, with z along the axis of Vzz. These counts move charge from anions to cations, so they compare only between sites with like neighbours, and to about 0.03 electron. A positive imbalance makes Vzz more positive, but uneven p orbitals, which aren't counted, often outweigh it.", "The remaining notes are on the crystal's structure and ground state.", "Another structure of this formula, one from Alexandria in space group Cmcm too but with its atoms arranged differently, lies 35 meV per atom below the crystal."]}, "run_times": {"this_property": ["r²SCAN single point with electric field gradients, 2 runs (8 atoms): 19 s (1,050 k-points) and 24 s (1,944 k-points) on 16 vCPUs (Intel Xeon).", "r²SCAN single point (8 atoms, 540 k-points): 87 s on 4 vCPUs (Intel Xeon).", "Together these used 17 vCPU-minutes."]}}